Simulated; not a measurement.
{"formula": "CaMnRuGe2", "space_group": "I-4m2", "property": "magnetic moments under pressure", "method": {"name": "r²SCAN, from cells of slightly less and more volume with the shape and atoms relaxed, at 0 K", "program": "dft", "known_error": "In our tests of r²SCAN on three strongly magnetic metals, the net moment's fall with pressure was within 12% of the measured one in two of them, but three times too small in YFe₂, and in 29 crystals whose d ln m/d ln V was 1 or more, another meta-GGA found no magnetic order in half, and typically differed by a factor of two in the rest."}, "notes": ["The remaining notes are on the crystal's structure and ground state.", "r²SCAN can give a metal moments that are too large, or that the real one lacks, and can choose the wrong order."], "structure": {"cell": {"a": 4.044, "c": 10.956}, "sites": [["Ca", "2a", 0, 0, 0], ["Mn", "2c", 0, 0.5, 0.25], ["Ru", "2d", 0, 0.5, 0.75], ["Ge", "4e", 0, 0, 0.3797]], "relaxed_in": "r²SCAN", "starting_structure": "a calculated one, made by putting other elements into a structure from the Materials Project or the Crystallography Open Database and relaxing it with the learned potential PET-OMat"}, "values": {"log_moment_slope_with_log_volume": 0.73, "hydrostatic_bulk_modulus_GPa": 95.4}, "ground_state": {"method": "r²SCAN", "program": "dft", "energy_above_hull_meV_per_atom": 6, "magnetic_order": "ferromagnetic"}, "notes_on_the_results": {"notes": ["With 2% less and more volume (steps of 0.02 in ln V), and the shape and atoms relaxed, in the same magnetic order, the pressure changes by +2.01 and −1.81 GPa, which is a bulk modulus of 95.4 GPa. Each 1% of volume changes a by 0.32% and c by 0.36%.", "The integral of the spin density's size, which is 0.87 μB per atom, changes by −1.47% when squeezed and by +1.44% when stretched, so d ln m/d ln V is 0.73. The net moment changes by −0.024 and +0.022 μB per formula unit."]}, "run_times": {"this_property": ["r²SCAN relaxation in a fixed cell, 7 runs (5 atoms, 972 k-points, spin-polarised): from 15 s (2 steps) to 37 s (3 steps) on 16 vCPUs (Intel Xeon), summing to 2.7 min."]}}